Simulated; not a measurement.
{"formula": "La2AgInSe5", "space_group": "Cmc2_1", "property": "Bader charges", "method": {"name": "r²SCAN+rVV10, with Bader's analysis of the density", "program": "our DFT code", "known_error": "In our tests on over 100 crystals, our DFT code's and VASP's mean charges of an element differed by 0.01 e in the median, and by about 0.3 e at most, in perchlorates, where our DFT code's match a calculation with all the electrons."}, "notes": ["Sites are numbered by element in the order of the structure's list, and are given only where an element's atoms differ by 0.05 e or more.", "A Bader charge is not an oxidation state: in a salt it's usually smaller, and in an alloy it also counts how the atoms share the space.", "Our own script averages the atoms' charges, and gives any maximum of the density on a bond between two like atoms of a non-metal or metalloid to those atoms.", "The remaining notes are on the crystal's structure and ground state.", "r²SCAN+rVV10 puts Cu's and Ag's filled d levels too high, so such a compound's gap is typically 0.6 to 1.1 eV too narrow, and can close."], "caution": "The crystal's structure or ground state is in some doubt; see the notes after the results.", "values": {"mean_charges_e": {"Ag": 0.32, "La": 1.86, "In": 1.16, "Se": -1.04}, "charges_of_unlike_sites_e": {"Se1": -0.91, "Se2": -1.0, "Se3": -1.04, "Se4": -1.13, "Se5": -1.12}, "mean_basin_volumes_Å3": {"Ag": 19.7, "La": 21.8, "In": 17.3, "Se": 29.3}}, "structure": {"cell": {"a": 4.212, "b": 18.125, "c": 11.885}, "sites": [["Ag", "4a", 0, 0.2256, 0], ["La", "4a", 0, 0.1151, 0.2939], ["La", "4a", 0, 0.1272, 0.6722], ["In", "4a", 0, 0.4095, 0.469], ["Se", "4a", 0, 0.031, 0.0597], ["Se", "4a", 0, 0.2966, 0.3279], ["Se", "4a", 0, 0.3048, 0.6509], ["Se", "4a", 0, 0.3682, 0.9857], ["Se", "4a", 0, 0.486, 0.2734]], "relaxed_in": "r²SCAN+rVV10", "starting_structure": "a calculated one from the Alexandria database"}, "ground_state": {"method": "r²SCAN+rVV10", "program": "our DFT code", "energy_above_hull_meV_per_atom": 31, "magnetic_order": "none"}, "notes_on_the_results": {"notes": ["The remaining notes are on the crystal's structure and ground state.", "The crystal lies 31 meV per atom above another structure of this formula, one built by analogy with a form of La₂CuInSe₅, in space group Pnma."]}, "run_times": {"this_property": ["Our DFT code, r²SCAN+rVV10 single point with Bader charges (18 atoms, 80 k-points): 55 s on 16 vCPUs (Intel Xeon)."]}}